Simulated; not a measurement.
{"formula": "ZrVAs", "space_group": "I4/mmm", "property": "magnetic ground state among collinear orders", "method": {"name": "r²SCAN", "program": "dft", "known_error": "On metals of V to Ni other than oxides and halides in our tests, it told rightly whether a magnet has a net moment or is an antiferromagnet in 82 of 96, made strong magnets' net moments 14% too large on average, and gave moments to 13 of 22 that have no magnetic order. Its competing phases and elements may have used any of our builds. Put on one zero, their energies agreed within 0.13 meV per atom in nine of ten, but about one magnetic run in fifty ended in another state."}, "notes": ["The moments are spins alone, and a site's is that within a sphere whose radius is about 0.4 of its atom's shortest bond.", "Plain r²SCAN's moments in the antiferromagnetic metals that we tested were about right where the measured ones are large, but 1 to 2 μB too high where those are about 2 μB or less. Plain r²SCAN also gives moments, small or large, to many metals that have no magnetic order."], "caution": "Some of these results are doubtful; see the notes after them.", "structure": {"cell": {"a": 3.769, "c": 14.209}, "sites": [["Zr", "4e", 0, 0, 0.1742], ["V", "4c", 0, 0.5, 0], ["As", "4e", 0, 0, 0.3729]], "relaxed_in": "r²SCAN", "starting_structure": "a calculated one, made by putting other elements into a structure from the Materials Project or the Crystallography Open Database and relaxing it with the learned potential PET-OMat"}, "values": {"magnetic_order": "antiferromagnetic", "kind_of_order_is_decided_in_this_method": true, "net_moment_μB_per_formula_unit": 0.0, "site_moments_μB": {"V": [1.15, -1.15]}, "list_of_orders": [{"order": "the ground state's order (spins opposed in all of the V–V pairs at 2.66 Å and all at 7.06 Å)", "energy_meV_per_magnetic_atom": -29}, {"order": "spins opposed in all of the V–V pairs at 2.66 Å and half at 7.06 Å", "energy_meV_per_magnetic_atom": -27}, {"order": "spins opposed in all of the V–V pairs at 2.66 Å and none at 7.06 Å", "energy_meV_per_magnetic_atom": -27}, {"order": "no moments", "energy_meV_per_magnetic_atom": 0}]}, "ground_state": {"method": "r²SCAN", "program": "dft", "energy_above_hull_meV_per_atom": 0}, "notes_on_the_results": {"notes": ["By their coarse meshes of k-points, the list's energies can be several meV off.", "Spins are opposed in all of the V–V pairs at 2.67 Å and in none at 3.77 Å. The spins form alternating (101) layers, 1.8 Å apart. Only some starts reach its moments, and DFT often gives such a metal moments that the real one lacks, so this one's may not be real.", "This is the lowest state found from 11 collinear starts. The list's distances and energies, per V, are from rougher runs with fewer k-points, on the structure relaxed from parallel spins. With the two compared states relaxed and with the full k-points, this state lies 34 meV per V below the state without moments."]}}